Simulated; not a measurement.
{"formula": "Al8SbAs7", "space_group": "F-43m", "property": "a dopant's or impurity's charge states, levels and formation energy", "of": {"defect": "F on Sb's site"}, "series": ["Guests on Sb's site in Al8SbAs7 (F-43m)", "F on Sb's site in different crystals"], "results": {"r²SCAN": {"method": {"name": "r²SCAN supercell at one k-point, searched from several starting structures in PBEsol, corrected for its size, and set against HSE06's band edges, with the energies of the states that are stable or nearly so from a larger supercell of 128 atoms at four k-points", "program": "VASP 6.6.1 for the supercells and the alignment of the band edges, and our DFT code for the host's permittivities, gap in HSE06 and competing phases, with our own scripts for the search, the relaxations and the size correction", "known_error": "As it's run here, against 16 measured levels of s and p elements on a site (12 in Si or Ge), this method was 0.09 eV off on average, or 7% of the gap (34% at worst), where guessing mid-gap is 31% off. That passed our mark. It gave no value for 2 more. The tests of the method as it's run here weren't blind: the calculation, and our rules for which values count, were refined after results on those cases had been seen, though nothing was fitted to them. Formation energies were checked only for 8 interstitial 3d metals in Si, and were 0.43 eV (16%) from measured ones on average, and mostly too low.", "formation_energies": "They are VASP's, all raised by 0.06 eV, which is our DFT code's difference from it on single points at a charge of 0, each with its own elements. That is because VASP's PAW files here are lighter."}, "values": {"host_band_gap_in_HSE06_eV": 1.65, "stable_charges": [2, 0], "further_charges_may_be_stable": true, "transition_levels": [{"charges": "+2/0", "above_valence_band_eV": 0.65, "below_conduction_band_eV": 1.0}], "formation_energy_with_fermi_level_at_valence_band_top_eV": {"+2": 1.1, "+1": 1.84, "0": 2.4}, "formation_energy_with_fermi_level_in_mid_gap_eV": 2.4, "growth_for_these_energies": {"favours_the_defect": "most", "chemical_potentials_from_elements_at_0_K_eV": {"F": -5.17, "Sb": -0.54}, "in_equilibrium_with": ["the phases into which the crystal would decompose, in its place", "elemental Al", "solid AlSb from the Materials Project", "solid AlF₃ from the Materials Project"]}, "capture_of_a_carrier": {"check_of_the_relaxation_energy": {"method": "r²SCAN in VASP, on its own structures, corrected for each cell's size", "in_the_first_supercell_at_one_k_point_eV": 0.37, "in_128_atoms_with_four_k_points_eV": 0.41}, "charge_before": 2, "captures": "electron", "zero_phonon_line_eV": 0.92, "relaxation_energy_eV": 0.37, "mean_phonon_energy_meV": 18, "huang_rhys_factor": 20.6, "classical_barrier_to_nonradiative_capture_eV": 0.21, "emission_peak_if_radiative_eV": 0.55, "emission_width_at_300_K_eV": 0.33}}, "bader_charges": {"method": "Bader's partition of r²SCAN's density in our DFT code, on VASP's structures and spins, in units of e. They are usually much smaller than formal charges.", "by_the_cell's_charge": {"+2": {"guest": -0.98, "atom_that_it_replaces": -1.97, "nearest_neighbours": [{"element": "Al", "count": 2, "mean_charge": 2.18, "in_the_perfect_crystal": 2.07}]}, "0": {"guest": -1.02, "atom_that_it_replaces": -1.97, "nearest_neighbours": [{"element": "Al", "count": 2, "mean_charge": 2.18, "in_the_perfect_crystal": 2.06}]}}}, "second_code": {"method": "Our DFT code repeated the stable states in r²SCAN as single points on VASP's structures and spins, with its own PAW files and its own energies of the elements. It then searched each for a lower electronic state, with the spin free and the atoms held. The structures, the band edges, any change in a larger supercell and any hydrogen-like estimate are taken from the first calculation, so those aren't checked.", "levels_above_valence_band": {"(+2/0)": {"VASP_eV": 0.65, "dft_eV": 0.66, "difference_as_percent_of_the_gap": 0.5}}, "formation_energy_from_the_elements_in_mid_gap": {"VASP_eV": -2.28, "dft_eV": -2.22, "difference_as_percent": 2.6}, "search_by_charge": {"+2": "It found no state more than 0.05 eV lower.", "0": "It found no state more than 0.05 eV lower."}}}, "HSE06": {"method": {"name": "HSE06 supercell at one k-point, with the atoms relaxed from where r²SCAN left them after a search in PBEsol, and corrected for its size, with r²SCAN's changes of energy in a larger supercell of 128 atoms at four k-points", "program": "Our DFT code, after the semilocal runs in VASP 6.6.1, with our own scripts for the search, the relaxations and the size correction", "known_error": "As it's run here, against 18 measured levels of s and p elements on a site (13 in Si or Ge), this method was 0.08 eV off on average, or 9% of the gap (36% at worst), and mostly too high, where guessing mid-gap is 32% off. That passed our mark. The tests of the method as it's run here weren't blind: the calculation, and our rules for which values count, were refined after results on those cases had been seen, though nothing was fitted to them."}, "values": {"host_band_gap_eV": 1.66, "stable_charges": [2, 0], "further_charges_may_be_stable": true, "transition_levels": [{"charges": "+2/0", "above_valence_band_eV": 0.63, "below_conduction_band_eV": 1.03}]}}, "DD-RSH-CAM": {"method": {"name": "DD-RSH-CAM supercell at one k-point, with the atoms relaxed from where r²SCAN left them after a search in PBEsol, and corrected for its size, with r²SCAN's changes of energy in a larger supercell of 128 atoms at four k-points", "program": "Our DFT code, after the semilocal runs in VASP 6.6.1, with our own scripts for the search, the relaxations and the size correction", "known_error": "As it's run here, against 16 measured levels of s and p elements on a site (13 in Si or Ge), this method was 0.10 eV off on average, or 10% of the gap (42% at worst), and mostly too high, where guessing mid-gap is 31% off. That passed our mark. It gave no value for 2 more. The tests of the method as it's run here weren't blind: the calculation, and our rules for which values count, were refined after results on those cases had been seen, though nothing was fitted to them."}, "values": {"host_band_gap_eV": 1.78, "stable_charges": [2, 0], "further_charges_may_be_stable": true, "transition_levels": [{"charges": "+2/0", "above_valence_band_eV": 0.66, "below_conduction_band_eV": 1.12}]}}}, "agreement": "The functionals r²SCAN, HSE06 and DD-RSH-CAM agree that this defect can turn positive (a donor level), and that it is stable at a charge of +2 and 0. A level counts here however deep it is, and needn't dope the crystal. Further charges may be stable in each. The one level that can be compared is (+2/0): r²SCAN, HSE06 and DD-RSH-CAM put it 39%, 38% and 37% of the way up their gaps, and differ by 2% of the gap. These results aren't independent: the hybrids start from r²SCAN's structures and spins, or from each other's, and try no other charge, and r²SCAN takes HSE06's band edges.", "formation_energy_from_the_elements_in_mid_gap": {"about": "The guest comes from its element at 0 K, and any atom that it replaces returns to its own, so no compound limits their chemical potentials. The Fermi level is in the middle of HSE06's gap, and each method has its own lowest charge there. The elements have r²SCAN's structures and magnetic orders in each method, but for weak moments and moves worth under 0.05 eV, and any change that r²SCAN found in a larger supercell is added in each. Unless it's noted otherwise, the r²SCAN and rev-vdW-DF2 values are VASP's, shifted by our DFT code's difference from it on single points in r²SCAN. The HSE06 value comes from the same code and supercells as its levels, with no dispersion forces. The rev-vdW-DF2 value comes from single points in VASP on r²SCAN's structures and spins, at each charge within 0.5 eV of the lowest in r²SCAN. HSE06's and rev-vdW-DF2's formation energies haven't been checked against measurements.", "r²SCAN": {"program": "VASP, shifted towards our DFT code", "charge": 0, "energy_eV": -2.22}, "HSE06": {"program": "our DFT code", "charge": 0, "energy_eV": -2.04, "by_charge_with_fermi_level_at_valence_band_top_eV": {"+2": -3.3, "0": -2.04}}, "rev-vdW-DF2": {"program": "VASP, shifted towards our DFT code", "charge": 0, "energy_eV": -2.68}, "agreement": {"on_the_sign": "they agree", "spread_eV": 0.64, "spread_as_percent_of_the_mean_size": 28}}, "explaining_quantities": {"about": "These are for the first supercell, and the charges that came out stable, except those whose energy is only an estimate. Each functional relaxes from the last one's structure, and stops once it's predicted to gain under 8 meV more (16 in r²SCAN, after its first step), so distances may be a few hundredths of an Å off its own minimum, or still the last one's. One k-point can split bonds that should be equal, by as much as 6% for a soft centre in a narrow gap, and so a splitting of that size doesn't show a real distortion. A guest's move off its site may be false too. Orbitals are Kohn–Sham ones at the supercell's one k-point, which misses the band edges, and count from that functional's own valence-band top with no correction for the cell's charge, so they aren't transition levels. The nearest atoms needn't all be bonded.", "host_band_edges_on_r²SCAN's_structure_with_the_mean_potentials_aligned": {"r²SCAN": {"valence_band_top_eV": 0.0, "conduction_band_bottom_eV": 1.37}, "HSE06": {"valence_band_top_eV": -0.25, "conduction_band_bottom_eV": 1.4}}, "host_static_permittivity_in_r²SCAN_principal_values": [10.5, 10.5, 10.5], "r²SCAN": {"moments_and_shares": "within VASP's atomic spheres", "nearest_atoms_of_the_replaced_atom_Å": {"Al": [2.59, 2.59, 2.59, 2.59]}, "by_charge": {"+2": {"nearest_atoms_Å": {"Al": [1.91, 1.92], "As": [3.45, 3.45]}, "guest_off_its_site_Å": 0.9, "largest_move_of_a_host_atom_Å": 0.38, "the_cell's_moment_μB": 0, "highest_filled_orbital": {"eV": -0.25, "percent_on_the_guest": 0}, "lowest_empty_orbital": {"eV": 1.34, "percent_on_the_guest": 4}}, "0": {"nearest_atoms_Å": {"Al": [1.87, 1.89, 3.16, 3.17]}, "guest_off_its_site_Å": 1.28, "largest_move_of_a_host_atom_Å": 0.61, "the_cell's_moment_μB": 0, "highest_filled_orbital": {"eV": -0.06, "percent_on_the_guest": 2}, "lowest_empty_orbital": {"eV": 1.95, "percent_on_the_guest": 2}}}}, "HSE06": {"moments_and_shares": "Hirshfeld's and Voronoi's, in our DFT code", "nearest_atoms_of_the_replaced_atom_Å": {"Al": [2.58, 2.58, 2.58, 2.59]}, "by_charge": {"+2": {"nearest_atoms_Å": {"Al": [1.9, 1.91], "As": [3.44, 3.44]}, "guest_off_its_site_Å": 0.91, "largest_move_of_a_host_atom_Å": 0.42, "the_cell's_moment_μB": 0, "highest_filled_orbital": {"eV": -0.27, "percent_on_the_guest": 0}, "lowest_empty_orbital": {"eV": 1.69, "percent_on_the_guest": 6}}, "0": {"nearest_atoms_Å": {"Al": [1.87, 1.88, 3.16, 3.16]}, "guest_off_its_site_Å": 1.28, "largest_move_of_a_host_atom_Å": 0.62, "the_cell's_moment_μB": 0, "highest_filled_orbital": {"eV": -0.08, "percent_on_the_guest": 3}, "lowest_empty_orbital": {"eV": 2.24, "percent_on_the_guest": 1}}}}, "DD-RSH-CAM": {"moments_and_shares": "Hirshfeld's and Voronoi's, in our DFT code", "nearest_atoms_of_the_replaced_atom_Å": {"Al": [2.58, 2.58, 2.58, 2.58]}, "by_charge": {"+2": {"nearest_atoms_Å": {"Al": [1.89, 1.9], "As": [3.44, 3.44]}, "guest_off_its_site_Å": 0.91, "largest_move_of_a_host_atom_Å": 0.41, "the_cell's_moment_μB": 0, "highest_filled_orbital": {"eV": -0.27, "percent_on_the_guest": 0}, "lowest_empty_orbital": {"eV": 1.8, "percent_on_the_guest": 6}}, "0": {"nearest_atoms_Å": {"Al": [1.85, 1.86, 3.15, 3.16]}, "guest_off_its_site_Å": 1.28, "largest_move_of_a_host_atom_Å": 0.61, "the_cell's_moment_μB": 0, "highest_filled_orbital": {"eV": -0.09, "percent_on_the_guest": 3}, "lowest_empty_orbital": {"eV": 2.37, "percent_on_the_guest": 1}}}}}, "structure": {"host": {"relaxed_in": "r²SCAN", "relaxed_by": "our DFT code", "cell": {"a": 11.485}, "sites": [["Al", "16e", 0.13, 0.13, 0.13], ["Al", "16e", 0.6246, 0.6246, 0.6246], ["Sb", "4a", 0, 0, 0], ["As", "4b", 0.5, 0.5, 0.5], ["As", "24g", 0.5005, 0.25, 0.25]], "starting_structure": "an ordered model of a disordered alloy, made by putting other elements into a structure from the Materials Project or the Crystallography Open Database and relaxing it with the learned potential PET-OMat"}, "defect_in_r²SCAN": {"supercell_vectors_Å": [[0.0, 11.485, 0.0], [-11.485, 0.0, 0.0], [0.0, 0.0, 11.485]], "the_16_nearest_atoms_from_the_guest_by_charge_Å": {"+2": [["Al", -1.27, 1.27, -0.63], ["Al", 1.28, -1.28, -0.63], ["As", 0.04, 2.83, -1.96], ["As", -2.83, -0.04, -1.96], ["As", 2.84, 0.04, -1.96], ["As", -0.04, -2.84, -1.96], ["Al", 1.71, 1.71, 2.61], ["Al", -1.71, -1.72, 2.61], ["As", -2.71, 2.71, 0.87], ["As", 2.72, -2.72, 0.87], ["Al", 1.46, 1.46, -3.45], ["Al", -1.46, -1.47, -3.45], ["As", -2.87, -2.87, 0.86], ["As", 2.87, 2.87, 0.86], ["Al", 1.43, 4.33, -0.55], ["Al", 4.33, 1.42, -0.55]], "0": [["Al", -0.34, -1.3, 1.3], ["Al", -0.32, 1.31, -1.32], ["Al", 2.78, 1.08, 1.04], ["Al", 2.78, -1.05, -1.09], ["As", -1.63, 0.04, 2.86], ["As", -1.62, -2.86, -0.05], ["As", -1.62, 2.88, 0.02], ["As", -1.62, -0.02, -2.89], ["Al", -3.09, 1.46, 1.44], ["Al", -3.08, -1.45, -1.47], ["As", 1.35, 2.68, 2.65], ["As", 1.35, -2.66, -2.69], ["As", 1.24, -2.7, 2.7], ["As", 1.22, 2.74, -2.75], ["As", -4.46, 0.01, -0.02], ["Al", -0.12, 1.45, 4.25]]}}}, "notes": {"on all the methods": ["Charges from +2 to 0 were calculated, in a supercell of 64 atoms whose images lie 11.5 Å apart. There, at one mean-value k-point, away from Γ, VASP relaxed 49 defect structures with PBEsol, and then, with r²SCAN, the best at each charge that the defect held. A relaxation stops, often at its first step in the second functional, once it is predicted to gain under 4 meV more in the first or 8 meV in the second (16 after its first step), and that gain is counted. One that runs out of steps may have up to 50 meV left. The size correction (after Kumagai and Oba) uses a static permittivity of 10.5. Of the structures in PBEsol, 36 began from random distortions, at charges of +2, +1 and 0. Where PBEsol left other forms near the best there, the lowest few were relaxed in r²SCAN too. Last, three in PBEsol began from the best structure of a nearby charge. That stage found no clearly lower state that is counted.", "No run was made at a negative charge, since the search stops where PBEsol shows no level of the defect's own for more electrons, so such a state isn't ruled out.", "Only the nearest neighbours are listed, so longer bonds may be left out.", "Every value leaves out spin–orbit coupling, which in r²SCAN narrows the host's gap by 0.13 eV (9%).", "The host was relaxed with its symmetry kept. On a coarser k-mesh that both codes took, VASP's gap with the supercell's PAW files differs from our DFT code's in HSE06 by +0.020 eV (+1.2%), and in DD-RSH-CAM by +0.085 eV (+4.8%). The conduction-band bottom is set by our DFT code's gap, so depths below it from VASP's cells would change by as much against VASP's own.", "DD-RSH-CAM's share of exact exchange comes from the electronic permittivity in r²SCAN, and wasn't made self-consistent. Fitted to the screening in the random-phase approximation on r²SCAN's bands, its inverse range is 1.18 Å⁻¹.", "The search can still miss a lower structure. In 91 settled defects of a random sample, twelve further random starting structures at each charge that they held lowered the least energy at some Fermi level by over 0.1 eV in 11, in r²SCAN's first supercell. The median of those falls was 0.4 eV (17% of the gap), and the largest 1.9 eV. Counting unstable charges too, 27 of 424 states fell by over 0.1 eV. This record's values include no such further random structures.", "To scale any error here, 0.1 eV is 6% of this crystal's gap in HSE06. The tests and other runs of ours that the methods' notes cite mostly used earlier builds of the programs."], "on r²SCAN": ["Aligned by the mean electrostatic potential, HSE06's valence-band top lies 0.25 eV below r²SCAN's, and its conduction-band bottom 0.03 eV above r²SCAN's, whose gap is 1.37 eV with the supercell's settings. Unless it is said below, a deep level stays put while those edges move, so its depth changes by that edge's shift.", "With r²SCAN, VASP also relaxed the states that are stable or nearly so in a larger supercell, of 128 atoms whose images lie 16.2 Å apart, and corrected them likewise. That changed their energies by +0.11 eV at +2, +0.08 eV at +1 and −0.03 eV at 0. In that cell they and the perfect crystal were last relaxed with four k-points in place of one, which by itself changed their energies by up to 0.02 eV. The results include those changes, while the structures and the relaxation that follows a capture are the first cell's. Any other charge takes the change of the nearest one that was repeated. Counting from the valence-band top, the first cell alone gave (+2/0) at 0.71 eV.", "The level (+2/0) takes more than one electron at once, but there the charge +1 lies 0.09 eV higher, so near that a negative U isn't shown.", "At a charge of +2, it has 2 Al at 1.91 Å, where Sb had 4 Al at 2.59 Å (of which 2 Al are now 3.56 Å away), and lies 0.9 Å off the site. At a charge of 0, it has 2 Al at 1.88 Å, where Sb had 4 Al at 2.59 Å (of which 2 Al are now 3.16 Å away), and lies 1.3 Å off the site.", "These energies put the crystal 20 meV per atom above its competing phases of other formulas, which is within the functional's error, so it is taken as level with them, which narrows the chemical potentials' range or fixes them.", "At a charge of +2 the defect can capture an electron from the conduction-band bottom, which frees 0.92 eV. The atoms then move, by 3.6 amu^½ Å in mass-weighted distance, and give 0.37 eV to phonons, so the emission peaks at 0.55 eV. Of that relaxation, 0.04 eV is the correction for the cell's size, mostly for the ions' polarisation beyond it. The motion and its forces are only those within the cell. By the forces that set off that motion, the phonons' mean energy is 18 meV, and so the Huang–Rhys factor is 21. That makes the band 0.19 eV wide at half its height in the cold, and 0.33 eV at 300 K. The two states' parabolas cross 0.21 eV up, which is the classical barrier to capture without light. Any error in HSE06's gap passes into these energies. The two charges' structures weren't found in matching places and orientations, and copies that are alike in the crystal can differ in energy in this supercell at its one k-point. So the final state was relaxed again from its copy nearest the initial structure, and ended 0.09 eV higher. The forces lead towards that copy, so the relaxation and distance above are to it. This capture is at the level (+2/+1), 0.74 eV above the valence-band top and 0.92 eV below the conduction-band bottom. That isn't among the levels above, since the state at a charge of +1 misses being stable by 0.09 eV where it comes nearest. In that state, with one unpaired electron and 48% of the atoms' spin on two Al, it has 2 Al at 1.90 Å, where Sb had 4 Al at 2.59 Å (of which 2 Al are now 3.29 Å away), and lies 1.0 Å off the site. Stiff modes rule the phonons' mean energy, so the Huang–Rhys factor is a lower bound. In our tests of an earlier version of this method in GaN, emission peaks were 0.15 to 0.9 eV too low, or 4 to 26% of its gap.", "F₂ is taken as no richer than at 1000 K and 1 bar, and all else is at 0 K.", "The chemical potentials rest on energies at 0 K in r²SCAN, by our DFT code, of the elements, the host and any competing phases, each relaxed within its symmetry and searched for lower magnetic states in small cells. Those phases were picked from lists of known and predicted crystals by earlier calculations and learned potentials' estimates, so one may have been missed. Unmeasured cells that seem to be only the host with a little of the guest weren't counted."], "on HSE06": ["Our DFT code then relaxed the perfect cell and three of the defect's structures in HSE06, on the same lattice. The perfect cell's atoms moved by up to 0.01 Å, which gained 0.00 eV, and the defect's structures were given the same moves beforehand. The valence-band top and the gap of 1.66 eV are HSE06's by our DFT code for the crystal's own cell, whose atoms were relaxed likewise, but on a k-mesh and with its symmetry kept. That widened the gap by 0.01 eV.", "At each structure's end our DFT code searched for a lower electronic state, with the net spin free. The atoms were held in that search, so it can miss a state that is lower only once they have moved. For the states that count it found none more than 0.03 eV lower.", "With r²SCAN, VASP also relaxed the states that are stable or nearly so in a larger supercell, of 128 atoms whose images lie 16.2 Å apart, and corrected them likewise. That changed their energies by +0.11 eV at +2, +0.08 eV at +1 and −0.03 eV at 0. In that cell they and the perfect crystal were last relaxed with four k-points in place of one, which by itself changed their energies by up to 0.02 eV. HSE06 wasn't run in that cell, and its energies at those charges are given the same changes. Any other charge takes the change of the nearest one that was repeated.", "As the Fermi level rises through the gap, the defect's charge goes from +2 to 0. (+2/0) lies 0.63 eV above the valence-band top and 1.03 eV below the conduction-band bottom. It takes more than one electron at once (negative U), and there the charge +1 lies 0.17 eV higher. No negative state was found to be stable in the gap.", "Counting from the valence-band top, the study from r²SCAN's energies, in HSE06's gap of 1.65 eV on r²SCAN's structure, has (+2/0) at 0.65 eV.", "At a charge of +2, it has 2 Al at 1.91 Å, where Sb had 4 Al at 2.58 Å (of which 2 Al are now 3.60 Å away), and lies 0.9 Å off the site. At a charge of 0, it has 2 Al at 1.87 Å, where Sb had 4 Al at 2.58 Å (of which 2 Al are now 3.16 Å away), and lies 1.3 Å off the site.", "The defect's own relaxation in HSE06 gained 0.01 eV at +2, 0.01 eV at +1 and 0.01 eV at 0.", "The following capture's numbers are only for information, and aren't settled, since one of its two states isn't counted as stable. At a charge of +2 the defect can capture an electron from the conduction-band bottom, which frees 0.86 eV. Its luminescence isn't settled, since in one parabola the forces would account for under half of the relaxation within the cell (as where a bond forms or breaks, or more rarely where one k-point sets the two states' unlike orientations apart in energy), so these numbers are only for information. The atoms then move, by 3.6 amu^½ Å in mass-weighted distance, and give 0.40 eV to phonons, so the emission peaks at 0.45 eV. Of that relaxation, 0.04 eV is the correction for the cell's size, mostly for the ions' polarisation beyond it. The motion and its forces are only those within the cell. By the forces that set off that motion, the phonons' mean energy is 14 meV, and so the Huang–Rhys factor is 29. That makes the band 0.18 eV wide at half its height in the cold, and 0.34 eV at 300 K. The two states' parabolas cross 0.13 eV up, which is the classical barrier to capture without light. Any error in HSE06's gap passes into these energies. The two charges' structures weren't found in matching places and orientations, and copies that are alike in the crystal can differ in energy in this supercell at its one k-point. So the final state was relaxed again from its copy nearest the initial structure, and ended 0.08 eV higher. The relaxation above is to the state as first found, and is unsure by at least that difference, which is 20% of it. This capture is at the level (+2/+1), 0.80 eV above the valence-band top and 0.86 eV below the conduction-band bottom. That isn't among the levels above, since the state at a charge of +1 misses being stable by 0.17 eV where it comes nearest. In that state, with one unpaired electron and 50% of the atoms' spin on two Al, it has 2 Al at 1.89 Å, where Sb had 4 Al at 2.58 Å (of which 2 Al are now 3.32 Å away), and lies 1.0 Å off the site."], "on DD-RSH-CAM": ["Our DFT code then relaxed the perfect cell and three of the defect's structures in DD-RSH-CAM, on the same lattice. The perfect cell's atoms moved by up to 0.01 Å, which gained 0.00 eV, and the defect's structures were given the same moves beforehand. The valence-band top and the gap of 1.78 eV are DD-RSH-CAM's by our DFT code for the crystal's own cell, whose atoms were relaxed likewise, but on a k-mesh and with its symmetry kept. That hardly changed the gap. DD-RSH-CAM's share of exact exchange falls from 100% at short range to 12% at long range, which is the inverse of the crystal's electronic permittivity, and is half way between at 0.4 Å.", "At each structure's end our DFT code searched for a lower electronic state, with the net spin free. The atoms were held in that search, so it can miss a state that is lower only once they have moved. For the states that count it found none more than 0.03 eV lower.", "With r²SCAN, VASP also relaxed the states that are stable or nearly so in a larger supercell, of 128 atoms whose images lie 16.2 Å apart, and corrected them likewise. That changed their energies by +0.11 eV at +2, +0.08 eV at +1 and −0.03 eV at 0. In that cell they and the perfect crystal were last relaxed with four k-points in place of one, which by itself changed their energies by up to 0.02 eV. DD-RSH-CAM wasn't run in that cell, and its energies at those charges are given the same changes. Any other charge takes the change of the nearest one that was repeated.", "As the Fermi level rises through the gap, the defect's charge goes from +2 to 0. (+2/0) lies 0.66 eV above the valence-band top and 1.12 eV below the conduction-band bottom. It takes more than one electron at once (negative U), and there the charge +1 lies 0.16 eV higher. No negative state was found to be stable in the gap.", "Counting from the valence-band top, the study from r²SCAN's energies, in HSE06's gap of 1.7 eV, has (+2/0) at 0.65 eV. That puts (+2/0) 1.00 eV below HSE06's conduction-band bottom.", "At a charge of +2, it has 2 Al at 1.89 Å, where Sb had 4 Al at 2.58 Å (of which 2 Al are now 3.60 Å away), and lies 0.9 Å off the site. At a charge of 0, it has 2 Al at 1.86 Å, where Sb had 4 Al at 2.58 Å (of which 2 Al are now 3.16 Å away), and lies 1.3 Å off the site.", "The defect's own relaxation in DD-RSH-CAM gained 0.03 eV at +2, 0.03 eV at +1 and 0.03 eV at 0.", "The following capture's numbers are only for information, and aren't settled, since one of its two states isn't counted as stable. At a charge of +2 the defect can capture an electron from the conduction-band bottom, which frees 0.97 eV. Its luminescence isn't settled, since in one parabola the forces would account for under half of the relaxation within the cell (as where a bond forms or breaks, or more rarely where one k-point sets the two states' unlike orientations apart in energy), so these numbers are only for information. The atoms then move, by 3.6 amu^½ Å in mass-weighted distance, and give 0.41 eV to phonons, so the emission peaks at 0.56 eV. Of that relaxation, 0.04 eV is the correction for the cell's size, mostly for the ions' polarisation beyond it. The motion and its forces are only those within the cell. By the forces that set off that motion, the phonons' mean energy is 16 meV, and so the Huang–Rhys factor is 25. That makes the band 0.19 eV wide at half its height in the cold, and 0.35 eV at 300 K. The two states' parabolas cross 0.19 eV up, which is the classical barrier to capture without light. Any error in DD-RSH-CAM's gap passes into these energies. The two charges' structures weren't found in matching places and orientations, and copies that are alike in the crystal can differ in energy in this supercell at its one k-point. So the final state was relaxed again from its copy nearest the initial structure, and ended 0.08 eV higher. The relaxation above is to the state as first found, and is unsure by at least that difference, which is 20% of it. This capture is at the level (+2/+1), 0.82 eV above the valence-band top and 0.97 eV below the conduction-band bottom. That isn't among the levels above, since the state at a charge of +1 misses being stable by 0.16 eV where it comes nearest. In that state, with one unpaired electron and 49% of the atoms' spin on two Al, it has 2 Al at 1.88 Å, where Sb had 4 Al at 2.58 Å (of which 2 Al are now 3.32 Å away), and lies 1.0 Å off the site."]}, "run_times": ["HSE06 single point, with a search for lower states, in our DFT code, 2 runs (64 atoms): 366 to 947 s each on 8 vCPUs (AMD EPYC, Intel Xeon).", "HSE06 relaxation, with a search for lower states, in our DFT code, 5 runs (64 atoms): 316 to 1,183 s each on 8 vCPUs (AMD EPYC, Intel Xeon).", "HSE06 band edges of the host in our DFT code, 2 runs (16 atoms): 31 to 32 s each on 16 vCPUs (AMD EPYC).", "HSE06 relaxation of the host's own cell in our DFT code (16 atoms): 30 s on 8 vCPUs (AMD EPYC).", "DD-RSH-CAM single point, with a search for lower states, in our DFT code, 2 runs (64 atoms): 530 to 618 s each on 8 vCPUs (AMD EPYC).", "DD-RSH-CAM relaxation, with a search for lower states, in our DFT code, 5 runs (64 atoms): 452 to 1,492 s each on 8 vCPUs (AMD EPYC, Intel Xeon).", "DD-RSH-CAM band edges of the host in our DFT code (16 atoms): 56 s on 16 vCPUs (AMD EPYC).", "DD-RSH-CAM relaxation of the host's own cell in our DFT code (16 atoms): 45 s on 8 vCPUs (AMD EPYC).", "HSE06 single point of a reference in our DFT code, 2 runs (2 atoms): 5 to 36 s each on 8 vCPUs (AMD EPYC).", "r²SCAN single point, with a search for lower states, in our DFT code, 3 runs (64 atoms): 91 to 151 s each on 8 vCPUs (Intel Xeon).", "r²SCAN single point of a reference in our DFT code, 2 runs (2 atoms): 5 to 7 s each on 8 vCPUs (AMD EPYC)."]}